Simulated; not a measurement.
{"material": "AuCu₃ on Si(001)", "family": "metallic compounds on silicon and germanium", "design": {"semiconductor": "Si", "face": "(001)", "contact": "AuCu3"}, "name": "AuCu₃ on Si(001)", "semiconductor": "Si", "semiconductor_face": "(001)", "contact": "AuCu3", "contact_structure": "relaxed from COD 9013496", "contact_space_group": "Pm-3m", "spin": "none, so any magnetic order is left out", "terminating_element": null, "segregated_element": null, "method": "Periodic cells of alternating semiconductor and contact, each with two interfaces and its own orientation of the contact, which takes the strain. The learned potential PET-MAD chose each cell's endings and arrangement. Our DFT code then relaxed all but the semiconductor's middle in r²SCAN (PAW, 480 eV). A barrier joins r²SCAN's Fermi level to the bulk's HSE06 band edges through the electrostatic potential in that middle, with spin–orbit coupling in the valence edge. It and the interface energy are means of the cell's two interfaces. The interface energy is against the bulk semiconductor and the strained contact, whose strain energy is the learned potential's, at the chemical potentials given, which are in the middle of any range that is left free, and against the pure element for any added atoms. That with no reservoir has each cell at the potentials that favour it least, of those that the two crystals allow. A relaxation has settled once its forces are under 0.12 eV/Å and the next step promises under 0.03 eV, or once they are under 0.35 eV/Å and two steps have gained under 0.03 eV.", "check_against_measurements": {"summary": "This method failed its comparison with measurements on such contacts. Against published barriers of 12 compound contacts on Si and Ge, half of them sputtered nitrides and most with one reading, it was 0.30 eV off (root mean square). The difference between two contacts was 0.36 eV off, which is worse than the 0.26 eV of predicting none, and had the right sign in only 7 of 18 pairs that differ by 0.2 eV or more. Three of the nitrides, including the worst miss, had an amorphous layer at the interface, which the calculation lacks, but it fails without them too. SiGe and interface energies are unchecked. So these values are this method's, and aren't known to be a real contact's.", "properties": {}}, "notes": ["every interface is clean and at 0 K; the search lets the outer 3 to 4 Å of each crystal mix, which for a reactive metal can take up most or all of the contact, as that may be only 11 Å thick", "the search is short and can miss the lowest arrangement, and the barriers have no image lowering or band bending", "the k-mesh is shifted to leave out the zone's centre, so states at a band's very edge aren't sampled; a negative barrier means that the Fermi level lies in the band, and its size is rough", "VASP supplied the band edges' small steps from the k-mesh to the true extrema, and the spin–orbit shift"], "caution": "Some of these results are doubtful; see the notes after them.", "electron_barrier_eV": 0.54, "hole_barrier_eV": 0.58, "hse06_band_gap_eV": 1.12, "interface_energy_J_per_m2": 0.71, "interface_energy_with_no_reservoir_J_per_m2": 0.73, "values_are": "means over the cells", "cells_without_a_result": 0, "barrier_standard_error_eV": 0.08, "barrier_standard_error_is": "from the 0.14 eV by which such a contact's cells usually scatter", "chemical_potentials_against_the_elements_eV": {"Si": 0.0, "Au": -0.08, "Cu": -0.03}, "cells": [{"contact_face": "(100)", "contact_strains_percent": [3.0, 3.0], "area_angstrom2": 59.2, "formula": "Au20Cu52Si64", "electron_barrier_eV": 0.48, "hole_barrier_eV": 0.64, "interface_energy_J_per_m2": 0.38, "k_mesh": [4, 4, 1], "largest_force_eV_per_angstrom": 0.026, "relaxation_settled": true, "thickest_mixed_layer_angstrom": 0.0, "contact_atoms": 72, "contact_atoms_over_3.6_angstrom_from_the_semiconductors": 48, "structure_from_the_learned_potential": {"lattice_angstrom": [[7.693, 0.0, 0.0], [0.0, 7.693, 0.0], [3.843, 1.911, 38.037]], "species": ["Cu", "Cu", "Cu", "Cu", "Cu", "Cu", "Cu", "Cu", "Cu", "Cu", "Cu", "Cu", "Au", "Au", "Au", "Au", "Si", "Si", "Si", "Si", "Si", "Si", "Si", "Si", "Si", "Si", "Si", "Si", "Si", "Si", "Si", "Si", "Si", "Si", "Si", "Si", "Si", "Si", "Si", "Si", "Si", "Si", "Si", "Si", "Si", "Si", "Si", "Si", "Si", "Si", "Si", "Si", "Si", "Si", "Si", "Si", "Si", "Si", "Si", "Si", "Si", "Si", "Si", "Si", "Si", "Si", "Si", "Si", "Si", "Si", "Si", "Si", "Si", "Si", "Si", "Si", "Si", "Si", "Si", "Si", "Au", "Au", "Au", "Au", "Cu", "Cu", "Cu", "Cu", "Cu", "Cu", "Cu", "Cu", "Cu", "Cu", "Cu", "Cu", "Cu", "Au", "Cu", "Au", "Cu", "Au", "Cu", "Au", "Cu", "Cu", "Cu", "Cu", "Cu", "Cu", "Cu", "Cu", "Cu", "Au", "Cu", "Au", "Cu", "Au", "Cu", "Au", "Cu", "Cu", "Cu", "Cu", "Cu", "Cu", "Cu", "Cu", "Cu", "Au", "Cu", "Au", "Cu", "Au", "Cu", "Au"], "cartesian_positions_angstrom": [[1.935, 7.7, -13.638], [1.935, 3.855, -13.638], [5.781, 3.854, -13.638], [5.781, 0.011, -13.638], [3.855, 5.778, -13.607], [7.702, 5.778, -13.607], [3.858, 1.932, -13.606], [7.7, 1.932, -13.606], [1.932, 1.933, -11.918], [5.778, 5.78, -11.918], [1.932, 5.779, -11.914], [5.779, 1.933, -11.912], [0.011, 7.702, -11.736], [0.011, 3.855, -11.736], [3.857, 7.702, -11.736], [3.857, 3.855, -11.736], [3.853, 5.779, -10.217], [0.007, 1.933, -10.217], [3.852, 1.933, -10.217], [7.698, 5.779, -10.217], [5.775, 1.927, -8.85], [1.929, 5.774, -8.85], [5.775, 5.773, -8.849], [1.929, 1.927, -8.849], [1.926, 7.696, -7.487], [5.772, 7.696, -7.487], [5.772, 3.849, -7.487], [1.926, 3.85, -7.487], [3.848, 3.848, -6.123], [3.848, 0.001, -6.124], [0.002, 3.848, -6.124], [0.002, 0.001, -6.124], [3.846, 5.77, -4.76], [3.846, 1.923, -4.76], [0.0, 5.77, -4.76], [0.0, 1.923, -4.76], [5.77, 1.923, -3.4], [5.77, 5.77, -3.4], [1.923, 1.923, -3.4], [1.923, 5.77, -3.4], [5.77, 3.846, -2.04], [5.77, 7.693, -2.04], [1.923, 3.846, -2.04], [1.923, 7.693, -2.04], [0.0, 0.0, -0.68], [0.0, 3.846, -0.68], [3.846, 0.0, -0.68], [3.846, 3.846, -0.68], [0.0, 1.923, 0.68], [0.0, 5.77, 0.68], [3.846, 1.923, 0.68], [3.846, 5.77, 0.68], [1.923, 5.77, 2.04], [1.923, 1.923, 2.04], [5.77, 5.77, 2.04], [5.77, 1.923, 2.04], [1.923, 7.693, 3.4], [1.923, 3.846, 3.4], [5.77, 7.693, 3.4], [5.77, 3.846, 3.4], [3.846, 3.846, 4.76], [3.846, 0.0, 4.76], [0.0, 3.846, 4.76], [0.0, 0.0, 4.76], [3.845, 5.769, 6.122], [3.845, 1.923, 6.122], [7.691, 5.769, 6.124], [7.691, 1.923, 6.124], [5.767, 1.919, 7.485], [1.922, 1.92, 7.485], [1.922, 5.766, 7.485], [5.766, 5.766, 7.486], [5.769, 3.841, 8.845], [1.922, 7.688, 8.845], [5.768, 7.688, 8.847], [1.922, 3.842, 8.847], [3.844, 7.691, 10.212], [-0.001, 7.691, 10.212], [3.846, 3.844, 10.212], [7.69, 3.844, 10.212], [7.691, 1.921, 11.73], [3.846, 1.921, 11.73], [7.692, 5.767, 11.73], [3.845, 5.767, 11.73], [5.768, -0.002, 11.909], [1.921, 3.843, 11.915], [1.921, 7.69, 11.917], [5.768, 3.845, 11.926], [3.846, 7.689, 13.603], [7.69, 7.689, 13.603], [3.842, 3.842, 13.604], [0.001, 3.842, 13.604], [1.924, 1.916, 13.635], [5.771, 1.916, 13.635], [5.771, 5.772, 13.635], [1.924, 5.764, 13.635], [5.771, 7.689, 15.419], [3.849, 5.766, 15.415], [5.771, 3.842, 15.414], [3.849, 1.919, 15.415], [1.925, 7.688, 15.417], [0.002, 5.766, 15.415], [1.925, 3.842, 15.417], [0.003, 1.919, 15.415], [3.848, 7.689, 17.214], [5.773, 5.765, 17.215], [3.849, 3.842, 17.214], [5.774, 1.92, 17.215], [0.002, 7.689, 17.214], [1.927, 5.766, 17.215], [0.002, 3.842, 17.214], [1.927, 1.919, 17.215], [5.774, 7.689, 19.017], [3.852, 5.765, 19.018], [5.774, 3.842, 19.017], [3.852, 1.919, 19.018], [1.928, 7.688, 19.017], [0.005, 5.765, 19.018], [1.928, 3.842, 19.017], [0.005, 1.919, 19.018], [3.851, 7.689, 20.82], [5.776, 5.766, 20.818], [3.851, 3.842, 20.82], [5.776, 1.92, 20.818], [0.004, 7.689, 20.82], [1.929, 5.766, 20.818], [0.004, 3.842, 20.82], [1.929, 1.919, 20.818], [5.776, 7.689, 22.616], [3.853, 5.766, 22.62], [5.776, 3.843, 22.617], [3.853, 1.92, 22.62], [1.929, 7.689, 22.617], [0.007, 5.766, 22.62], [1.929, 3.843, 22.615], [0.007, 1.92, 22.62]]}, "structure_relaxed_in_r2scan": {"lattice_angstrom": [[7.693, 0.0, 0.0], [0.0, 7.693, 0.0], [3.843, 1.913, 38.021]], "species": ["Cu", "Cu", "Cu", "Cu", "Cu", "Cu", "Cu", "Cu", "Cu", "Cu", "Cu", "Cu", "Au", "Au", "Au", "Au", "Si", "Si", "Si", "Si", "Si", "Si", "Si", "Si", "Si", "Si", "Si", "Si", "Si", "Si", "Si", "Si", "Si", "Si", "Si", "Si", "Si", "Si", "Si", "Si", "Si", "Si", "Si", "Si", "Si", "Si", "Si", "Si", "Si", "Si", "Si", "Si", "Si", "Si", "Si", "Si", "Si", "Si", "Si", "Si", "Si", "Si", "Si", "Si", "Si", "Si", "Si", "Si", "Si", "Si", "Si", "Si", "Si", "Si", "Si", "Si", "Si", "Si", "Si", "Si", "Au", "Au", "Au", "Au", "Cu", "Cu", "Cu", "Cu", "Cu", "Cu", "Cu", "Cu", "Cu", "Cu", "Cu", "Cu", "Cu", "Au", "Cu", "Au", "Cu", "Au", "Cu", "Au", "Cu", "Cu", "Cu", "Cu", "Cu", "Cu", "Cu", "Cu", "Cu", "Au", "Cu", "Au", "Cu", "Au", "Cu", "Au", "Cu", "Cu", "Cu", "Cu", "Cu", "Cu", "Cu", "Cu", "Cu", "Au", "Cu", "Au", "Cu", "Au", "Cu", "Au"], "cartesian_positions_angstrom": [[1.929, 7.699, -13.66], [1.929, 3.854, -13.66], [5.776, 3.853, -13.66], [5.776, 0.008, -13.66], [3.852, 5.776, -13.641], [7.7, 5.776, -13.641], [3.854, 1.93, -13.641], [7.698, 1.93, -13.641], [1.929, 1.93, -11.962], [5.776, 5.777, -11.962], [1.929, 5.776, -11.96], [5.776, 1.93, -11.959], [0.006, 7.699, -11.747], [0.006, 3.853, -11.747], [3.852, 7.699, -11.747], [3.852, 3.853, -11.747], [3.85, 5.776, -10.221], [0.004, 1.93, -10.221], [3.85, 1.93, -10.221], [7.696, 5.776, -10.221], [5.773, 1.928, -8.847], [1.926, 5.774, -8.847], [5.773, 5.774, -8.847], [1.926, 1.928, -8.847], [1.925, 7.697, -7.485], [5.772, 7.697, -7.485], [5.772, 3.85, -7.485], [1.925, 3.85, -7.485], [3.848, 3.847, -6.123], [3.848, 0.0, -6.123], [0.002, 3.847, -6.123], [0.002, 0.0, -6.123], [3.846, 5.77, -4.76], [3.846, 1.923, -4.76], [0.0, 5.77, -4.76], [0.0, 1.923, -4.76], [5.77, 1.923, -3.4], [5.77, 5.77, -3.4], [1.923, 1.923, -3.4], [1.923, 5.77, -3.4], [5.77, 3.846, -2.04], [5.77, 7.693, -2.04], [1.923, 3.846, -2.04], [1.923, 7.693, -2.04], [0.0, 0.0, -0.68], [0.0, 3.846, -0.68], [3.846, 0.0, -0.68], [3.846, 3.846, -0.68], [0.0, 1.923, 0.68], [0.0, 5.77, 0.68], [3.846, 1.923, 0.68], [3.846, 5.77, 0.68], [1.923, 5.77, 2.04], [1.923, 1.923, 2.04], [5.77, 5.77, 2.04], [5.77, 1.923, 2.04], [1.923, 7.693, 3.4], [1.923, 3.846, 3.4], [5.77, 7.693, 3.4], [5.77, 3.846, 3.4], [3.846, 3.846, 4.76], [3.846, 0.0, 4.76], [0.0, 3.846, 4.76], [0.0, 0.0, 4.76], [3.845, 5.77, 6.122], [3.846, 1.923, 6.122], [7.692, 5.77, 6.123], [7.692, 1.923, 6.123], [5.769, 1.922, 7.486], [1.923, 1.922, 7.486], [1.923, 5.769, 7.485], [5.768, 5.769, 7.485], [5.769, 3.845, 8.846], [1.922, 7.692, 8.847], [5.768, 7.692, 8.847], [1.922, 3.845, 8.847], [3.845, 7.691, 10.224], [-0.001, 7.691, 10.224], [3.846, 3.844, 10.223], [7.692, 3.844, 10.224], [7.692, 1.921, 11.75], [3.846, 1.921, 11.75], [7.692, 5.767, 11.75], [3.846, 5.767, 11.75], [5.769, -0.002, 11.961], [1.923, 3.844, 11.963], [1.923, 7.69, 11.965], [5.769, 3.844, 11.968], [3.847, 7.69, 13.645], [7.692, 7.69, 13.645], [3.845, 3.843, 13.645], [0.001, 3.843, 13.645], [1.923, 1.92, 13.664], [5.77, 1.918, 13.664], [5.77, 5.77, 13.664], [1.923, 5.766, 13.664], [5.77, 7.69, 15.444], [3.847, 5.766, 15.441], [5.77, 3.843, 15.44], [3.847, 1.92, 15.441], [1.924, 7.689, 15.441], [0.001, 5.766, 15.441], [1.924, 3.843, 15.443], [0.001, 1.92, 15.441], [3.848, 7.689, 17.221], [5.771, 5.765, 17.225], [3.848, 3.843, 17.22], [5.771, 1.92, 17.225], [0.002, 7.689, 17.221], [1.925, 5.766, 17.225], [0.001, 3.843, 17.22], [1.925, 1.919, 17.225], [5.772, 7.689, 19.014], [3.849, 5.766, 19.014], [5.772, 3.843, 19.014], [3.849, 1.92, 19.014], [1.926, 7.689, 19.014], [0.002, 5.766, 19.014], [1.926, 3.843, 19.014], [0.002, 1.92, 19.014], [3.849, 7.689, 20.807], [5.772, 5.766, 20.802], [3.85, 3.843, 20.807], [5.772, 1.92, 20.802], [0.003, 7.689, 20.807], [1.926, 5.766, 20.802], [0.003, 3.843, 20.807], [1.926, 1.919, 20.802], [5.773, 7.689, 22.585], [3.849, 5.766, 22.585], [5.773, 3.843, 22.586], [3.849, 1.92, 22.585], [1.926, 7.689, 22.586], [0.003, 5.766, 22.585], [1.926, 3.843, 22.584], [0.003, 1.92, 22.585]]}}, {"contact_face": "(111)", "contact_strains_percent": [3.0, -0.9], "area_angstrom2": 74.0, "formula": "Au22Cu65Si80", "electron_barrier_eV": 0.55, "hole_barrier_eV": 0.57, "interface_energy_J_per_m2": 0.86, "rough_electron_barriers_at_the_semiconductors_upper_and_lower_faces_from_the_field_in_its_middle_eV": [0.45, 0.64], "depth_of_the_deepest_atom_whose_bonding_differs_from_the_bulks_angstrom": 4.0, "k_mesh": [6, 2, 1], "largest_force_eV_per_angstrom": 0.046, "relaxation_settled": true, "thickest_mixed_layer_angstrom": 0.2, "contact_atoms": 87, "contact_atoms_over_3.6_angstrom_from_the_semiconductors": 60, "structure_from_the_learned_potential": {"lattice_angstrom": [[3.846, 3.846, 0.0], [-11.539, 7.693, 0.0], [-1.043, -1.243, 37.176]], "species": ["Cu", "Cu", "Cu", "Cu", "Cu", "Au", "Cu", "Cu", "Au", "Cu", "Cu", "Au", "Cu", "Cu", "Au", "Cu", "Au", "Cu", "Cu", "Cu", "Au", "Cu", "Cu", "Cu", "Si", "Au", "Si", "Si", "Si", "Si", "Si", "Si", "Si", "Si", "Si", "Si", "Si", "Si", "Si", "Si", "Si", "Si", "Si", "Si", "Si", "Si", "Si", "Si", "Si", "Si", "Si", "Si", "Si", "Si", "Si", "Si", "Si", "Si", "Si", "Si", "Si", "Si", "Si", "Si", "Si", "Si", "Si", "Si", "Si", "Si", "Si", "Si", "Si", "Si", "Si", "Si", "Si", "Si", "Si", "Si", "Si", "Si", "Si", "Si", "Si", "Si", "Si", "Si", "Si", "Si", "Si", "Si", "Si", "Si", "Si", "Si", "Si", "Si", "Si", "Si", "Cu", "Si", "Si", "Cu", "Si", "Si", "Si", "Cu", "Cu", "Cu", "Au", "Au", "Cu", "Cu", "Cu", "Cu", "Au", "Cu", "Cu", "Au", "Cu", "Cu", "Cu", "Au", "Cu", "Cu", "Au", "Cu", "Cu", "Cu", "Cu", "Cu", "Cu", "Cu", "Cu", "Cu", "Cu", "Cu", "Cu", "Cu", "Au", "Au", "Au", "Cu", "Cu", "Cu", "Cu", "Cu", "Cu", "Cu", "Cu", "Cu", "Au", "Au", "Au", "Cu", "Cu", "Cu", "Cu", "Cu", "Cu", "Cu", "Cu", "Cu", "Au", "Au", "Au"], "cartesian_positions_angstrom": [[0.852, 5.158, -14.436], [-1.791, 5.822, -14.38], [-0.476, 0.664, -14.398], [-3.672, 3.901, -14.361], [1.479, 2.614, -14.385], [-1.118, 3.243, -14.402], [-4.331, 6.473, -14.279], [-4.961, 9.036, -14.221], [-7.517, 9.663, -14.287], [-9.427, 7.753, -14.232], [-6.837, 7.121, -14.183], [-6.227, 4.554, -14.186], [-0.613, 4.817, -12.41], [0.072, 2.064, -12.377], [1.901, 4.071, -12.258], [-2.603, 2.801, -12.221], [-3.234, 5.328, -12.186], [-10.889, 7.344, -12.169], [-3.977, 7.868, -12.124], [-1.202, 7.221, -12.125], [-8.31, 6.658, -12.043], [-6.496, 8.641, -12.001], [-9.014, 9.18, -12.016], [-5.789, 6.0, -11.817], [-0.095, 5.855, -10.34], [-0.616, 3.418, -10.282], [0.156, 1.015, -10.24], [-7.63, 10.009, -10.189], [-3.888, 6.515, -10.123], [-7.683, 5.216, -10.096], [-9.573, 9.521, -8.904], [-2.018, 1.862, -8.931], [-5.764, 5.806, -8.859], [-1.954, 5.892, -8.875], [-5.755, 9.578, -8.822], [-1.933, 3.86, -7.561], [1.882, 3.79, -7.536], [-9.541, 7.659, -7.47], [-5.831, 7.686, -7.455], [-5.71, 3.903, -7.451], [3.845, 3.842, -6.168], [-3.846, 7.7, -6.144], [-7.692, 7.688, -6.065], [-0.022, 3.849, -6.147], [-3.809, 3.85, -6.108], [0.0, 1.923, -4.76], [-7.693, 5.77, -4.76], [-7.693, 9.616, -4.76], [0.0, 5.77, -4.76], [-3.846, 5.77, -4.76], [-5.77, 9.616, -3.4], [-1.923, 5.77, -3.4], [-5.77, 5.77, -3.4], [1.923, 1.923, -3.4], [-1.923, 1.923, -3.4], [-9.616, 7.693, -2.04], [-1.923, 7.693, -2.04], [-5.77, 7.693, -2.04], [1.923, 3.846, -2.04], [-1.923, 3.846, -2.04], [-3.846, 7.693, -0.68], [0.0, 3.846, -0.68], [-3.846, 3.846, -0.68], [-7.693, 7.693, -0.68], [3.846, 3.846, -0.68], [-7.693, 5.77, 0.68], [0.0, 5.77, 0.68], [-3.846, 5.77, 0.68], [-7.693, 9.616, 0.68], [0.0, 1.923, 0.68], [-1.923, 5.77, 2.04], [1.923, 1.923, 2.04], [-1.923, 1.923, 2.04], [-5.77, 5.77, 2.04], [-5.77, 9.616, 2.04], [-1.923, 7.693, 3.4], [1.923, 3.846, 3.4], [-1.923, 3.846, 3.4], [-5.77, 7.693, 3.4], [-9.616, 7.693, 3.4], [0.0, 3.846, 4.76], [-7.693, 7.693, 4.76], [3.846, 3.846, 4.76], [-3.846, 3.846, 4.76], [-3.846, 7.693, 4.76], [0.002, 5.762, 6.134], [-7.703, 9.622, 6.15], [0.017, 1.921, 6.078], [-3.905, 5.771, 6.118], [-7.649, 5.771, 6.142], [-1.989, 5.684, 7.421], [-1.863, 1.924, 7.446], [-5.717, 9.69, 7.467], [1.874, 1.937, 7.498], [-5.766, 5.77, 7.598], [1.894, 3.887, 8.818], [-1.938, 7.515, 8.855], [-1.942, 3.8, 8.85], [-9.645, 7.736, 8.926], [-5.807, 7.875, 8.967], [-8.073, 6.236, 10.155], [-3.823, 3.092, 10.097], [-0.026, 4.39, 10.096], [-5.587, 5.781, 10.125], [-7.777, 11.172, 10.188], [-7.731, 8.628, 10.239], [-3.808, 7.661, 10.312], [-1.858, 3.634, 11.843], [-1.162, 1.001, 11.991], [-10.19, 8.142, 12.014], [0.666, 2.979, 12.026], [-4.377, 4.382, 12.109], [0.159, 5.637, 12.1], [-2.565, 6.382, 12.142], [-6.985, 5.037, 12.181], [-8.323, 9.963, 12.161], [-5.734, 9.427, 12.24], [-7.682, 7.529, 12.3], [-4.986, 6.912, 12.28], [-1.421, 5.115, 14.165], [-0.819, 2.537, 14.163], [1.765, 1.902, 14.221], [1.155, 4.472, 14.192], [3.714, 3.829, 14.266], [-3.328, 3.203, 14.226], [-2.023, 7.712, 14.298], [-6.519, 6.42, 14.369], [-9.118, 7.048, 14.345], [-7.178, 8.978, 14.366], [-4.608, 8.367, 14.372], [-3.966, 5.753, 14.345], [2.238, 3.381, 16.375], [-6.733, 10.446, 16.463], [0.321, 1.467, 16.37], [-8.009, 5.963, 16.499], [-5.44, 5.314, 16.483], [-6.082, 7.89, 16.505], [-2.864, 4.665, 16.398], [-0.319, 4.016, 16.326], [-0.957, 6.579, 16.382], [-8.66, 8.522, 16.451], [-3.51, 7.242, 16.463], [-2.24, 2.097, 16.363], [-10.119, 8.056, 18.574], [-7.558, 7.429, 18.628], [-8.193, 9.981, 18.573], [-4.985, 6.784, 18.629], [-2.425, 6.137, 18.571], [-6.913, 4.857, 18.632], [0.134, 5.486, 18.506], [-1.137, 0.994, 18.518], [-1.781, 3.564, 18.515], [-5.625, 9.345, 18.64], [-4.347, 4.211, 18.572], [0.78, 2.922, 18.505], [-7.089, 8.887, 20.774], [-4.531, 8.254, 20.823], [-9.019, 6.95, 20.779], [-1.983, 7.605, 20.754], [-3.253, 3.11, 20.66], [-3.892, 5.706, 20.743], [-0.682, 2.46, 20.641], [1.886, 1.817, 20.683], [1.245, 4.384, 20.629], [-6.459, 6.329, 20.78], [-1.328, 5.035, 20.672], [3.814, 3.743, 20.698]]}, "structure_relaxed_in_r2scan": {"lattice_angstrom": [[3.846, 3.846, 0.0], [-11.539, 7.693, 0.0], [-1.05, -1.249, 37.164]], "species": ["Cu", "Cu", "Cu", "Cu", "Cu", "Au", "Cu", "Cu", "Au", "Cu", "Cu", "Au", "Cu", "Cu", "Au", "Cu", "Au", "Cu", "Cu", "Cu", "Au", "Cu", "Cu", "Cu", "Si", "Au", "Si", "Si", "Si", "Si", "Si", "Si", "Si", "Si", "Si", "Si", "Si", "Si", "Si", "Si", "Si", "Si", "Si", "Si", "Si", "Si", "Si", "Si", "Si", "Si", "Si", "Si", "Si", "Si", "Si", "Si", "Si", "Si", "Si", "Si", "Si", "Si", "Si", "Si", "Si", "Si", "Si", "Si", "Si", "Si", "Si", "Si", "Si", "Si", "Si", "Si", "Si", "Si", "Si", "Si", "Si", "Si", "Si", "Si", "Si", "Si", "Si", "Si", "Si", "Si", "Si", "Si", "Si", "Si", "Si", "Si", "Si", "Si", "Si", "Si", "Cu", "Si", "Si", "Cu", "Si", "Si", "Si", "Cu", "Cu", "Cu", "Au", "Au", "Cu", "Cu", "Cu", "Cu", "Au", "Cu", "Cu", "Au", "Cu", "Cu", "Cu", "Au", "Cu", "Cu", "Au", "Cu", "Cu", "Cu", "Cu", "Cu", "Cu", "Cu", "Cu", "Cu", "Cu", "Cu", "Cu", "Cu", "Au", "Au", "Au", "Cu", "Cu", "Cu", "Cu", "Cu", "Cu", "Cu", "Cu", "Cu", "Au", "Au", "Au", "Cu", "Cu", "Cu", "Cu", "Cu", "Cu", "Cu", "Cu", "Cu", "Au", "Au", "Au"], "cartesian_positions_angstrom": [[0.848, 5.155, -14.43], [-1.784, 5.808, -14.37], [-0.487, 0.66, -14.402], [-3.66, 3.899, -14.361], [1.484, 2.611, -14.386], [-1.117, 3.232, -14.394], [-4.324, 6.464, -14.274], [-4.962, 9.024, -14.216], [-7.515, 9.665, -14.273], [-9.417, 7.739, -14.232], [-6.821, 7.121, -14.189], [-6.216, 4.537, -14.205], [-0.617, 4.782, -12.396], [0.077, 2.053, -12.384], [1.911, 4.056, -12.243], [-2.591, 2.79, -12.226], [-3.226, 5.327, -12.168], [-10.87, 7.337, -12.166], [-3.957, 7.873, -12.137], [-1.19, 7.211, -12.145], [-8.296, 6.647, -12.03], [-6.488, 8.643, -12.014], [-8.996, 9.168, -12.02], [-5.768, 6.01, -11.92], [-0.1, 5.851, -10.332], [-0.561, 3.399, -10.244], [0.161, 0.978, -10.222], [-7.632, 10.02, -10.153], [-3.892, 6.529, -10.112], [-7.694, 5.209, -10.079], [-9.568, 9.524, -8.888], [-2.025, 1.881, -8.93], [-5.767, 5.808, -8.855], [-1.963, 5.898, -8.863], [-5.756, 9.573, -8.793], [-1.947, 3.87, -7.552], [1.876, 3.797, -7.535], [-9.545, 7.662, -7.457], [-5.837, 7.679, -7.438], [-5.71, 3.91, -7.447], [3.84, 3.84, -6.169], [-3.846, 7.701, -6.143], [-7.696, 7.688, -6.054], [-0.029, 3.853, -6.147], [-3.816, 3.85, -6.099], [0.0, 1.923, -4.76], [-7.693, 5.77, -4.76], [-7.693, 9.616, -4.76], [0.0, 5.77, -4.76], [-3.846, 5.77, -4.76], [-5.77, 9.616, -3.4], [-1.923, 5.77, -3.4], [-5.77, 5.77, -3.4], [1.923, 1.923, -3.4], [-1.923, 1.923, -3.4], [-9.616, 7.693, -2.04], [-1.923, 7.693, -2.04], [-5.77, 7.693, -2.04], [1.923, 3.846, -2.04], [-1.923, 3.846, -2.04], [-3.846, 7.693, -0.68], [0.0, 3.846, -0.68], [-3.846, 3.846, -0.68], [-7.693, 7.693, -0.68], [3.846, 3.846, -0.68], [-7.693, 5.77, 0.68], [0.0, 5.77, 0.68], [-3.846, 5.77, 0.68], [-7.693, 9.616, 0.68], [0.0, 1.923, 0.68], [-1.923, 5.77, 2.04], [1.923, 1.923, 2.04], [-1.923, 1.923, 2.04], [-5.77, 5.77, 2.04], [-5.77, 9.616, 2.04], [-1.923, 7.693, 3.4], [1.923, 3.846, 3.4], [-1.923, 3.846, 3.4], [-5.77, 7.693, 3.4], [-9.616, 7.693, 3.4], [0.0, 3.846, 4.76], [-7.693, 7.693, 4.76], [3.846, 3.846, 4.76], [-3.846, 3.846, 4.76], [-3.846, 7.693, 4.76], [0.007, 5.764, 6.133], [-7.693, 9.623, 6.15], [0.025, 1.922, 6.07], [-3.902, 5.772, 6.114], [-7.653, 5.767, 6.137], [-1.984, 5.686, 7.416], [-1.853, 1.934, 7.43], [-5.716, 9.678, 7.471], [1.885, 1.935, 7.486], [-5.769, 5.773, 7.585], [1.904, 3.894, 8.795], [-1.935, 7.518, 8.856], [-1.934, 3.804, 8.851], [-9.635, 7.74, 8.92], [-5.799, 7.85, 8.967], [-8.057, 6.244, 10.161], [-3.818, 3.078, 10.091], [-0.009, 4.39, 10.088], [-5.559, 5.771, 10.135], [-7.763, 11.167, 10.158], [-7.719, 8.654, 10.221], [-3.798, 7.677, 10.317], [-1.867, 3.616, 11.97], [-1.171, 1.001, 12.009], [-10.213, 8.158, 12.034], [0.648, 2.989, 12.03], [-4.377, 4.372, 12.112], [0.151, 5.63, 12.119], [-2.567, 6.377, 12.166], [-6.983, 5.057, 12.199], [-8.343, 9.977, 12.155], [-5.745, 9.442, 12.228], [-7.681, 7.547, 12.31], [-4.986, 6.91, 12.289], [-1.429, 5.133, 14.195], [-0.826, 2.534, 14.19], [1.765, 1.911, 14.224], [1.16, 4.485, 14.201], [3.709, 3.827, 14.267], [-3.33, 3.21, 14.24], [-2.03, 7.724, 14.307], [-6.523, 6.435, 14.371], [-9.122, 7.054, 14.353], [-7.17, 8.986, 14.376], [-4.611, 8.372, 14.378], [-3.977, 5.748, 14.362], [2.223, 3.381, 16.376], [-6.734, 10.445, 16.466], [0.319, 1.466, 16.365], [-8.004, 5.962, 16.498], [-5.448, 5.318, 16.489], [-6.084, 7.886, 16.511], [-2.866, 4.66, 16.414], [-0.317, 4.01, 16.325], [-0.951, 6.587, 16.39], [-8.661, 8.522, 16.457], [-3.51, 7.238, 16.466], [-2.243, 2.096, 16.383], [-10.119, 8.054, 18.574], [-7.561, 7.429, 18.63], [-8.193, 9.98, 18.57], [-4.977, 6.785, 18.625], [-2.424, 6.136, 18.569], [-6.918, 4.849, 18.634], [0.127, 5.482, 18.513], [-1.135, 0.992, 18.515], [-1.779, 3.565, 18.516], [-5.625, 9.346, 18.636], [-4.349, 4.211, 18.571], [0.775, 2.918, 18.508], [-7.082, 8.881, 20.775], [-4.538, 8.256, 20.823], [-9.018, 6.946, 20.785], [-1.975, 7.607, 20.742], [-3.247, 3.101, 20.649], [-3.898, 5.694, 20.741], [-0.687, 2.457, 20.647], [1.888, 1.812, 20.674], [1.241, 4.382, 20.624], [-6.458, 6.324, 20.761], [-1.337, 5.034, 20.67], [3.812, 3.737, 20.691]]}}, {"contact_face": "(100)", "contact_strains_percent": [3.0, 3.0], "area_angstrom2": 74.0, "formula": "Au26Cu66Si85", "electron_barrier_eV": 0.61, "hole_barrier_eV": 0.51, "interface_energy_J_per_m2": 0.89, "rough_electron_barriers_at_the_semiconductors_upper_and_lower_faces_from_the_field_in_its_middle_eV": [0.51, 0.7], "depth_of_the_deepest_atom_whose_bonding_differs_from_the_bulks_angstrom": 4.0, "k_mesh": [4, 4, 1], "largest_force_eV_per_angstrom": 0.027, "relaxation_settled": true, "thickest_mixed_layer_angstrom": 2.2, "contact_atoms": 92, "contact_atoms_over_3.6_angstrom_from_the_semiconductors": 65, "structure_from_the_learned_potential": {"lattice_angstrom": [[3.846, 7.693, 0.0], [-7.693, 3.846, 0.0], [1.343, 2.517, 39.982]], "species": ["Cu", "Cu", "Cu", "Cu", "Cu", "Cu", "Cu", "Cu", "Cu", "Cu", "Si", "Cu", "Cu", "Cu", "Cu", "Au", "Cu", "Au", "Au", "Au", "Cu", "Au", "Si", "Si", "Si", "Si", "Si", "Si", "Si", "Si", "Si", "Si", "Si", "Si", "Si", "Si", "Si", "Si", "Si", "Si", "Si", "Si", "Si", "Si", "Si", "Si", "Si", "Si", "Si", "Si", "Si", "Si", "Si", "Si", "Si", "Si", "Si", "Si", "Si", "Si", "Si", "Si", "Si", "Si", "Si", "Si", "Si", "Si", "Si", "Si", "Si", "Si", "Si", "Si", "Si", "Si", "Si", "Si", "Si", "Si", "Si", "Si", "Si", "Si", "Si", "Si", "Si", "Si", "Si", "Si", "Si", "Si", "Si", "Si", "Si", "Si", "Si", "Si", "Si", "Si", "Si", "Si", "Si", "Si", "Au", "Si", "Si", "Au", "Au", "Cu", "Au", "Au", "Cu", "Au", "Cu", "Cu", "Cu", "Cu", "Cu", "Cu", "Cu", "Cu", "Cu", "Cu", "Cu", "Cu", "Cu", "Cu", "Au", "Cu", "Au", "Cu", "Au", "Cu", "Au", "Cu", "Au", "Cu", "Cu", "Cu", "Cu", "Cu", "Cu", "Cu", "Cu", "Cu", "Cu", "Cu", "Au", "Cu", "Au", "Cu", "Au", "Cu", "Au", "Cu", "Au", "Cu", "Cu", "Cu", "Cu", "Cu", "Cu", "Cu", "Cu", "Cu", "Cu", "Cu", "Au", "Cu", "Au", "Cu", "Au", "Cu", "Au", "Cu", "Au"], "cartesian_positions_angstrom": [[-1.825, 5.202, -15.323], [-2.198, 2.403, -15.279], [1.248, 7.437, -15.307], [0.936, 4.768, -15.276], [-1.434, 7.81, -15.311], [-4.875, 2.822, -15.276], [-4.158, 8.239, -15.254], [-3.696, 10.924, -15.246], [-4.566, 5.57, -15.234], [0.552, 2.022, -15.206], [0.08, 8.943, -13.861], [-3.299, 4.048, -13.72], [-0.311, 6.299, -13.681], [-2.482, 9.319, -13.645], [-1.103, 0.888, -13.588], [-0.658, 3.665, -13.482], [-5.697, 7.135, -13.472], [2.442, 5.994, -13.378], [-2.995, 6.743, -13.378], [-5.947, 4.278, -13.257], [-2.444, 2.384, -12.144], [0.341, 7.74, -11.659], [-0.018, 0.04, -11.641], [-4.158, 3.972, -11.551], [-4.418, 7.669, -11.52], [0.675, 3.777, -11.453], [0.091, 5.777, -10.31], [-3.911, 9.635, -10.288], [-3.874, 1.983, -10.218], [0.042, 1.9, -10.173], [-3.914, 5.812, -10.153], [-1.878, 5.76, -8.949], [-1.974, 9.577, -8.901], [-1.929, 1.989, -8.861], [1.92, 5.81, -8.831], [-5.782, 5.736, -8.741], [-1.911, 7.662, -7.53], [-1.917, 3.892, -7.497], [1.924, 7.738, -7.493], [1.926, 3.867, -7.463], [-5.779, 3.786, -7.463], [-0.002, 7.698, -6.135], [-3.84, 3.84, -6.125], [-3.827, 7.688, -6.133], [-7.704, 3.844, -6.115], [-0.002, 3.857, -6.118], [0.0, 9.616, -4.76], [-3.846, 5.77, -4.76], [-3.846, 9.616, -4.76], [0.0, 1.923, -4.76], [0.0, 5.77, -4.76], [1.923, 5.77, -3.4], [-1.923, 1.923, -3.4], [-1.923, 5.77, -3.4], [-1.923, 9.616, -3.4], [-5.77, 5.77, -3.4], [1.923, 7.693, -2.04], [-1.923, 3.846, -2.04], [-1.923, 7.693, -2.04], [-5.77, 3.846, -2.04], [-5.77, 7.693, -2.04], [-3.846, 7.693, -0.68], [-7.693, 3.846, -0.68], [0.0, 3.846, -0.68], [0.0, 7.693, -0.68], [-3.846, 3.846, -0.68], [-3.846, 9.616, 0.68], [0.0, 1.923, 0.68], [0.0, 5.77, 0.68], [0.0, 9.616, 0.68], [-3.846, 5.77, 0.68], [-1.923, 5.77, 2.04], [-1.923, 9.616, 2.04], [-5.77, 5.77, 2.04], [1.923, 5.77, 2.04], [-1.923, 1.923, 2.04], [-1.923, 7.693, 3.4], [-5.77, 3.846, 3.4], [-5.77, 7.693, 3.4], [1.923, 7.693, 3.4], [-1.923, 3.846, 3.4], [0.0, 3.846, 4.76], [0.0, 7.693, 4.76], [-3.846, 3.846, 4.76], [-3.846, 7.693, 4.76], [-3.846, 11.539, 4.76], [-0.106, 5.766, 6.116], [0.066, 9.617, 6.124], [-3.857, 5.764, 6.168], [-3.85, 9.621, 6.085], [0.054, 1.919, 6.135], [1.86, 5.822, 7.342], [-1.898, 9.579, 7.409], [-1.83, 1.938, 7.506], [-5.76, 5.731, 7.583], [-1.994, 5.754, 7.598], [1.958, 3.998, 8.782], [1.947, 7.654, 8.778], [-1.928, 7.753, 8.891], [-1.924, 3.803, 8.975], [-5.706, 3.644, 8.98], [-3.908, 10.842, 10.108], [-3.863, 8.294, 10.152], [0.058, 8.046, 10.146], [-6.429, 5.801, 10.196], [0.056, 4.248, 10.213], [-3.807, 2.895, 10.264], [0.528, 6.131, 11.803], [-2.356, 3.853, 12.031], [-5.034, 4.199, 12.074], [-4.604, 6.895, 12.07], [-1.605, 9.209, 12.136], [-4.316, 9.584, 12.133], [-0.16, 0.69, 12.143], [1.037, 8.827, 12.223], [-2.029, 6.539, 12.279], [0.312, 3.362, 12.339], [2.147, 7.213, 13.858], [1.834, 4.64, 13.862], [-0.844, 4.972, 13.893], [-3.541, 5.328, 13.92], [-3.929, 2.714, 13.923], [-6.166, 5.678, 13.895], [-0.445, 7.629, 13.916], [-3.174, 8.087, 13.928], [-2.754, 10.729, 13.924], [-1.284, 2.265, 13.93], [-2.01, 6.508, 15.702], [-1.606, 9.194, 15.727], [-4.321, 9.591, 15.696], [-0.093, 0.722, 15.678], [1.064, 8.807, 15.698], [-2.382, 3.819, 15.735], [-5.079, 4.195, 15.736], [-4.702, 6.903, 15.693], [0.31, 3.416, 15.657], [0.678, 6.108, 15.716], [-0.465, 7.651, 17.515], [-3.167, 8.047, 17.501], [-2.784, 10.738, 17.504], [2.225, 7.279, 17.501], [-1.227, 2.262, 17.498], [-3.924, 2.653, 17.521], [-3.551, 5.363, 17.508], [-6.249, 5.74, 17.491], [1.835, 4.576, 17.502], [-0.844, 4.963, 17.512], [-2.006, 6.502, 19.31], [-1.623, 9.188, 19.308], [-4.319, 9.582, 19.303], [-0.083, 0.737, 19.307], [1.072, 8.81, 19.318], [-2.384, 3.814, 19.307], [-5.083, 4.197, 19.297], [-4.703, 6.892, 19.302], [0.303, 3.43, 19.307], [0.69, 6.12, 19.312], [-0.474, 7.645, 21.128], [-3.172, 8.034, 21.103], [-2.782, 10.734, 21.085], [2.221, 7.27, 21.115], [-1.226, 2.276, 21.103], [-3.939, 2.654, 21.102], [-3.545, 5.354, 21.107], [-6.228, 5.745, 21.101], [1.837, 4.584, 21.118], [-0.84, 4.976, 21.124], [-2.008, 6.505, 22.934], [-1.665, 9.212, 22.893], [-4.324, 9.585, 22.915], [-0.06, 0.742, 22.889], [1.074, 8.807, 22.877], [-2.394, 3.806, 22.86], [-5.087, 4.196, 22.904], [-4.692, 6.886, 22.915], [0.317, 3.424, 22.929], [0.703, 6.11, 22.948]]}, "structure_relaxed_in_r2scan": {"lattice_angstrom": [[3.846, 7.693, 0.0], [-7.693, 3.846, 0.0], [1.36, 2.511, 39.952]], "species": ["Cu", "Cu", "Cu", "Cu", "Cu", "Cu", "Cu", "Cu", "Cu", "Cu", "Si", "Cu", "Cu", "Cu", "Cu", "Au", "Cu", "Au", "Au", "Au", "Cu", "Au", "Si", "Si", "Si", "Si", "Si", "Si", "Si", "Si", "Si", "Si", "Si", "Si", "Si", "Si", "Si", "Si", "Si", "Si", "Si", "Si", "Si", "Si", "Si", "Si", "Si", "Si", "Si", "Si", "Si", "Si", "Si", "Si", "Si", "Si", "Si", "Si", "Si", "Si", "Si", "Si", "Si", "Si", "Si", "Si", "Si", "Si", "Si", "Si", "Si", "Si", "Si", "Si", "Si", "Si", "Si", "Si", "Si", "Si", "Si", "Si", "Si", "Si", "Si", "Si", "Si", "Si", "Si", "Si", "Si", "Si", "Si", "Si", "Si", "Si", "Si", "Si", "Si", "Si", "Si", "Si", "Si", "Si", "Au", "Si", "Si", "Au", "Au", "Cu", "Au", "Au", "Cu", "Au", "Cu", "Cu", "Cu", "Cu", "Cu", "Cu", "Cu", "Cu", "Cu", "Cu", "Cu", "Cu", "Cu", "Cu", "Au", "Cu", "Au", "Cu", "Au", "Cu", "Au", "Cu", "Au", "Cu", "Cu", "Cu", "Cu", "Cu", "Cu", "Cu", "Cu", "Cu", "Cu", "Cu", "Au", "Cu", "Au", "Cu", "Au", "Cu", "Au", "Cu", "Au", "Cu", "Cu", "Cu", "Cu", "Cu", "Cu", "Cu", "Cu", "Cu", "Cu", "Cu", "Au", "Cu", "Au", "Cu", "Au", "Cu", "Au", "Cu", "Au"], "cartesian_positions_angstrom": [[-1.831, 5.213, -15.311], [-2.199, 2.387, -15.265], [1.25, 7.428, -15.293], [0.929, 4.776, -15.253], [-1.44, 7.797, -15.296], [-4.89, 2.807, -15.273], [-4.163, 8.257, -15.226], [-3.697, 10.917, -15.225], [-4.589, 5.58, -15.214], [0.54, 2.014, -15.173], [0.079, 8.931, -13.852], [-3.302, 4.057, -13.724], [-0.319, 6.287, -13.66], [-2.471, 9.316, -13.608], [-1.101, 0.886, -13.569], [-0.683, 3.659, -13.482], [-5.714, 7.144, -13.456], [2.435, 5.999, -13.345], [-3.002, 6.748, -13.376], [-5.954, 4.277, -13.228], [-2.471, 2.38, -12.146], [0.352, 7.724, -11.659], [-0.051, 0.02, -11.626], [-4.164, 3.966, -11.55], [-4.412, 7.685, -11.517], [0.652, 3.778, -11.451], [0.093, 5.773, -10.295], [-3.902, 9.628, -10.267], [-3.866, 1.961, -10.216], [0.048, 1.89, -10.174], [-3.914, 5.812, -10.161], [-1.879, 5.759, -8.947], [-1.962, 9.578, -8.892], [-1.923, 1.98, -8.857], [1.922, 5.81, -8.822], [-5.779, 5.73, -8.741], [-1.912, 7.659, -7.527], [-1.914, 3.889, -7.5], [1.925, 7.734, -7.486], [1.925, 3.865, -7.465], [-5.769, 3.785, -7.46], [-0.003, 7.698, -6.132], [-3.834, 3.84, -6.124], [-3.83, 7.687, -6.132], [-7.699, 3.845, -6.116], [-0.001, 3.857, -6.118], [0.0, 9.616, -4.76], [-3.846, 5.77, -4.76], [-3.846, 9.616, -4.76], [0.0, 1.923, -4.76], [0.0, 5.77, -4.76], [1.923, 5.77, -3.4], [-1.923, 1.923, -3.4], [-1.923, 5.77, -3.4], [-1.923, 9.616, -3.4], [-5.77, 5.77, -3.4], [1.923, 7.693, -2.04], [-1.923, 3.846, -2.04], [-1.923, 7.693, -2.04], [-5.77, 3.846, -2.04], [-5.77, 7.693, -2.04], [-3.846, 7.693, -0.68], [-7.693, 3.846, -0.68], [0.0, 3.846, -0.68], [0.0, 7.693, -0.68], [-3.846, 3.846, -0.68], [-3.846, 9.616, 0.68], [0.0, 1.923, 0.68], [0.0, 5.77, 0.68], [0.0, 9.616, 0.68], [-3.846, 5.77, 0.68], [-1.923, 5.77, 2.04], [-1.923, 9.616, 2.04], [-5.77, 5.77, 2.04], [1.923, 5.77, 2.04], [-1.923, 1.923, 2.04], [-1.923, 7.693, 3.4], [-5.77, 3.846, 3.4], [-5.77, 7.693, 3.4], [1.923, 7.693, 3.4], [-1.923, 3.846, 3.4], [0.0, 3.846, 4.76], [0.0, 7.693, 4.76], [-3.846, 3.846, 4.76], [-3.846, 7.693, 4.76], [-3.846, 11.539, 4.76], [-0.114, 5.767, 6.109], [0.061, 9.618, 6.121], [-3.854, 5.766, 6.157], [-3.856, 9.624, 6.088], [0.058, 1.919, 6.135], [1.844, 5.828, 7.334], [-1.902, 9.586, 7.398], [-1.834, 1.936, 7.488], [-5.75, 5.74, 7.575], [-1.997, 5.76, 7.584], [1.946, 4.003, 8.775], [1.934, 7.664, 8.772], [-1.941, 7.758, 8.879], [-1.943, 3.8, 8.943], [-5.721, 3.649, 8.972], [-3.926, 10.844, 10.103], [-3.875, 8.309, 10.142], [0.042, 8.057, 10.128], [-6.385, 5.804, 10.202], [0.023, 4.243, 10.19], [-3.818, 2.912, 10.256], [0.52, 6.118, 11.787], [-2.365, 3.827, 12.068], [-5.026, 4.214, 12.076], [-4.598, 6.908, 12.079], [-1.578, 9.198, 12.119], [-4.3, 9.598, 12.14], [-0.147, 0.702, 12.148], [1.049, 8.794, 12.204], [-2.037, 6.527, 12.256], [0.293, 3.368, 12.328], [2.152, 7.217, 13.858], [1.835, 4.651, 13.859], [-0.859, 4.972, 13.906], [-3.54, 5.345, 13.925], [-3.926, 2.713, 13.934], [-6.156, 5.692, 13.903], [-0.448, 7.614, 13.916], [-3.156, 8.089, 13.926], [-2.726, 10.732, 13.918], [-1.292, 2.249, 13.946], [-2.006, 6.503, 15.713], [-1.597, 9.188, 15.727], [-4.319, 9.588, 15.694], [-0.08, 0.714, 15.681], [1.07, 8.804, 15.707], [-2.388, 3.821, 15.744], [-5.074, 4.2, 15.743], [-4.698, 6.911, 15.699], [0.309, 3.422, 15.645], [0.678, 6.108, 15.718], [-0.463, 7.654, 17.53], [-3.162, 8.05, 17.503], [-2.774, 10.73, 17.502], [2.219, 7.275, 17.499], [-1.213, 2.272, 17.5], [-3.918, 2.648, 17.532], [-3.549, 5.362, 17.522], [-6.246, 5.746, 17.488], [1.833, 4.57, 17.504], [-0.841, 4.963, 17.519], [-2.009, 6.506, 19.324], [-1.628, 9.184, 19.315], [-4.317, 9.578, 19.301], [-0.081, 0.729, 19.289], [1.079, 8.804, 19.322], [-2.376, 3.81, 19.318], [-5.081, 4.199, 19.295], [-4.697, 6.898, 19.304], [0.31, 3.43, 19.308], [0.691, 6.119, 19.315], [-0.472, 7.637, 21.137], [-3.167, 8.033, 21.116], [-2.782, 10.74, 21.085], [2.234, 7.262, 21.118], [-1.214, 2.267, 21.092], [-3.946, 2.644, 21.093], [-3.538, 5.354, 21.104], [-6.224, 5.741, 21.092], [1.846, 4.587, 21.123], [-0.835, 4.98, 21.129], [-2.002, 6.511, 22.951], [-1.663, 9.216, 22.894], [-4.32, 9.581, 22.917], [-0.058, 0.746, 22.887], [1.082, 8.801, 22.867], [-2.391, 3.794, 22.846], [-5.085, 4.19, 22.901], [-4.683, 6.874, 22.916], [0.335, 3.418, 22.93], [0.708, 6.103, 22.955]]}}], "notes_on_the_results": {"notes": ["in 1 of its 3 cells the two crystals have mixed, so the interface isn't abrupt: the barrier there is that of the mixed layer found, and not of the contact's own crystal and face, and the interface energy includes the heat of that reaction, as far as this thin cell and short search let it go"]}, "run_times": ["structure search with the learned potential PET-MAD, 4 runs (125 to 177 atoms): 621 to 1,504 s each on 16 vCPUs (AMD EPYC, Intel Xeon).", "r²SCAN relaxation in our DFT code, 3 runs (136 to 177 atoms): 130 to 498 s each on 16 vCPUs (AMD EPYC, Intel Xeon).", "r²SCAN single point in our DFT code (136 atoms): 768 s on 16 vCPUs (AMD EPYC).", "r²SCAN single point in our DFT code, 2 runs (167 to 177 atoms): 297 to 589 s each on 16 vCPUs (AMD EPYC)."]}